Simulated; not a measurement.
{"formula": "Ca4AgAl3", "space_group": "Pmm2", "property": "electric field gradients and quadrupole couplings", "method": {"name": "r²SCAN", "program": "dft", "known_error": "In our tests on 74 crystals, 83 quadrupole couplings of various elements lay typically 10% from the measured ones, and within 25% four times in five, though small ones can be far off."}, "notes": ["The gradients are for atoms at rest. Vzz is the tensor's principal value of largest size. A coupling is the size of eQVzz/h, for the isotope's tabulated quadrupole moment Q (Stone, IAEA, INDC(NDS)-0833, 2021). A site's number counts its element's sites in the structure's order."], "caution": "Some of these results are doubtful; see the notes after them.", "values": {"sites": {"Ca1": {"Vzz_1e21_V_per_m2": 0.41, "asymmetry": 0.35, "isotope": "43Ca", "quadrupole_coupling_size_MHz": 0.409, "highest_NQR_line_MHz": 0.086}, "Ca2": {"Vzz_1e21_V_per_m2": 0.56, "asymmetry": 0.26, "isotope": "43Ca", "quadrupole_coupling_size_MHz": 0.555, "highest_NQR_line_MHz": 0.118}, "Ca3": {"Vzz_1e21_V_per_m2": 0.41, "asymmetry": 0.73, "isotope": "43Ca", "quadrupole_coupling_size_MHz": 0.404, "highest_NQR_line_MHz": 0.082}, "Ca4": {"Vzz_1e21_V_per_m2": -0.8, "asymmetry": 0.7, "isotope": "43Ca", "quadrupole_coupling_size_MHz": 0.793, "highest_NQR_line_MHz": 0.161}, "Ag": {"Vzz_1e21_V_per_m2": 10.3, "asymmetry": 0.64}, "Al1": {"Vzz_1e21_V_per_m2": 2.0, "asymmetry": 0.05, "Vzz_axis": "along a", "isotope": "27Al", "quadrupole_coupling_size_MHz": 7.09, "highest_NQR_line_MHz": 2.13}, "Al2": {"Vzz_1e21_V_per_m2": 2.43, "asymmetry": 0.0, "Vzz_axis": "along a", "isotope": "27Al", "quadrupole_coupling_size_MHz": 8.62, "highest_NQR_line_MHz": 2.59}, "Al3": {"Vzz_1e21_V_per_m2": 2.35, "asymmetry": 0.2, "Vzz_axis": "along a", "isotope": "27Al", "quadrupole_coupling_size_MHz": 8.34, "highest_NQR_line_MHz": 2.48}}}, "structure": {"cell": {"a": 4.169, "b": 4.523, "c": 11.744}, "sites": [["Ca", "1a", 0, 0, 0], ["Ca", "1b", 0, 0.5, 0.2985], ["Ca", "1c", 0.5, 0, 0.5032], ["Ca", "1d", 0.5, 0.5, 0.7965], ["Ag", "1a", 0, 0, 0.7075], ["Al", "1b", 0, 0.5, 0.5883], ["Al", "1c", 0.5, 0, 0.2139], ["Al", "1d", 0.5, 0.5, 0.0846]], "relaxed_in": "r²SCAN", "starting_structure": "a calculated one from the Alexandria database"}, "ground_state": {"method": "r²SCAN", "program": "dft", "energy_above_hull_meV_per_atom": 50, "magnetic_order": "none"}, "notes_on_the_results": {"notes": ["By Löwdin's projections, Al1's p orbital along the axis of Vzz holds 0.84 electrons, and the two across it 0.98 each on average; Al2's p orbital along the axis of Vzz holds 0.80 electrons, and the two across it 0.89 each on average; Al3's p orbital along the axis of Vzz holds 0.79 electrons, and the two across it 0.89 each on average. These counts move charge from anions to cations, so they compare only between sites with like neighbours, and to about 0.03 electron. In our tests an imbalance of under 0.2 electron followed the gradient poorly.", "At Ca1, Ca2, Ca3, Ca4 and Ag, a coarser mesh of k-points may change the gradient by up to a quarter, or by 0.04 × 10²¹ V/m² where it is small."]}, "run_times": {"this_property": ["r²SCAN single point with electric field gradients, 2 runs (8 atoms): 16 s (864 k-points) and 23 s (1,820 k-points) on 16 vCPUs (AMD EPYC).", "r²SCAN single point (8 atoms, 384 k-points): 27 s on 4 vCPUs (AMD EPYC).", "Together these used 12 vCPU-minutes."]}}